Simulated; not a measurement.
{"material": "amorphous SiO₂/largely crystalline HfO₂ with an oxide layer of 75% Mo and 25% Dy", "family": "dipole layers between amorphous silica and largely crystalline hafnia", "design": {"dopant": "Mo", "codopant": "Dy", "share": 25}, "added_cations_1e14_per_cm2": {"Dy": 1.81, "Mo": 5.44}, "method": "Learned potentials made this structure. NEP89 quenched the two films, and PET-MAD relaxed them, and then, with every mass set to 25 u, melted the middle of the stack at 5000 K, held it at 3200 K for 4.5 ps, cooled it to 1400 K in 9 ps and then to 100 K, and relaxed it. r²SCAN in our DFT code at 500 eV (PAW, Γ point, dipole correction) then relaxed it for up to 12 steps, towards 0.12 eV/Å. Atoms tagged 0 stayed where the potentials put them, and those tagged 2 moved as one body. The undoped stacks' and crystalline oxides' values were calculated beforehand in our DFT code, with the same PAW files. A threshold shift is the vacuum step of a blank, which is the same stack with a layer of HfO₂, less this stack's. The learned potential is poor for open 4f shells, so it melted Y in place of Dy, and only the DFT relaxation tells the two apart. There Dy is trivalent, with its 4f electrons held in the core, so their levels are left out of the gap.", "check_against_measurements": "This method missed its check: for six elements, differences between mean shifts were 0.32 V off, where 0.25 was allowed and predicting no change gives 0.44. That supports a large change's direction, and not its size. The other quantities are unchecked. Measured with Dy alone, in other stacks: about −0.25 V from a 1 nm cap, of which an unknown share reached the interface (Van Elshocht et al., Journal of Vacuum Science and Technology B 27, 209, 2009). No measured shift was compared for Mo.", "limits": "There is no silicon channel, gate metal or fixed charge, and the layer was put at the interface by hand. The potentials have no explicit long-range electrostatics. PET-MAD's energies favour large dipoles more than r²SCAN's do, so it probably exaggerates differences between layers. The slab's free faces can set its gap. The melt's height is fixed by an assumed volume for each oxide, which the added thickness mostly repeats.", "note": "This is one small glass. Its step scatters from glass to glass by 0.6 to 1.2 V, depending on the layer, so only the mean of many is a prediction. A state's shares are as our DFT code divides it among the atoms, and another division would give other shares.", "caution": "Some of these results are doubtful; see the notes after them.", "zero_of_the_shifts": "The blank only adds HfO₂ to HfO₂, which should shift nothing, yet its vacuum step lies 0.26 ± 0.05 V from that of the stack with no layer, for an unknown cause. So the zero of these shifts is unsure by about that much, and those from the blank were mostly more negative than the measured ones. This layer's mean shift is negative from the blank and positive from the stack with no layer, so the calculation doesn't show which way it moves a threshold.", "threshold_shift_of_all_cells_V": {"mean": -0.153, "standard_error": 0.077, "cells": 123, "mean_from_the_stack_with_no_layer": 0.105}, "r2SCAN": {"vacuum_step_hafnia_less_silica_eV": -0.643, "slab_gap_eV": 1.769, "highest_filled_state_shares": {"O": 0.95, "Si": 0.0, "Hf": 0.05, "Mo": 0.0, "Dy": 0.0}, "lowest_empty_state_shares": {"O": 0.37, "Si": 0.03, "Hf": 0.0, "Mo": 0.6, "Dy": 0.0}, "threshold_shift_V": -0.774, "largest_force_left_eV_per_angstrom": 0.064, "dopants": {"Dy": {"effective_coordination_number": 5.4, "oxygen_bond_angstrom": 2.269, "share_of_its_oxygens_on_Si": 0.5, "share_of_its_oxygens_on_Hf": 0.17}, "Mo": {"effective_coordination_number": 4.17, "oxygen_bond_angstrom": 1.802, "share_of_its_oxygens_on_Si": 0.24, "share_of_its_oxygens_on_Hf": 0.36}}, "Si_O_Si_bridges": 43, "oxygens_on_one_Si": 10, "O_O_bonds": 0}, "structure_from_the_learned_potentials": {"cell_angstrom": [10.5, 10.5, 31.0], "elements": "O O O O O O Si O O O O O Si Si O O Si O O Si O O Si Si O O O Si O Si Si O O O O O Si O O O Si O O Si Si Si O Si Si Si Si Si O O Si Si O O O O O Si O O Si O O O O O O O Hf O Hf Hf O Hf Hf Hf O Hf O O O O O O O Hf Hf O Hf Hf O O O O Hf O O O Hf O O O O Hf O O O O O Hf O O O Hf Hf Hf O Hf O O O Hf Hf O O O O O O O O O O Hf Hf O O O Hf O O Mo O Mo O O O O O O O Mo O Dy O Mo O Mo Mo O O O O Dy O O O O O", "tags": "11011101000011110100001111110101011001101010001011111001111110011000000121112121222212212121211121221121211211122111211112222122112212222121112211111111111111111111111111111", "positions_angstrom": [[9.203, 3.085, 11.793], [1.903, 10.076, 14.049], [5.738, 10.232, 6.565], [5.046, 7.443, 11.494], [2.357, 5.741, 12.806], [4.586, 2.05, 10.552], [6.43, 6.566, 7.794], [10.428, 6.532, 11.818], [1.25, 0.537, 7.678], [0.655, 1.933, 5.558], [3.642, 8.702, 7.004], [6.142, 5.999, 9.315], [5.09, 2.503, 12.031], [4.809, 6.408, 10.249], [10.06, 1.329, 9.34], [5.153, 9.45, 13.125], [0.728, 7.141, 8.195], [2.179, 1.562, 9.815], [9.621, 7.134, 5.648], [8.644, 1.46, 8.533], [10.139, 5.967, 7.952], [3.02, 0.403, 5.886], [3.234, 4.53, 12.09], [8.317, 9.141, 14.508], [6.528, 9.477, 10.875], [8.495, 0.491, 11.599], [9.034, 8.53, 10.597], [0.789, 6.074, 13.11], [0.461, 9.756, 5.453], [7.195, 3.059, 15.197], [0.999, 1.764, 8.715], [3.822, 5.198, 10.688], [2.16, 6.698, 7.542], [0.921, 7.563, 9.741], [6.686, 2.296, 12.06], [4.944, 6.432, 7.079], [1.363, 0.512, 6.062], [7.793, 2.283, 9.662], [7.956, 8.702, 12.975], [7.773, 0.113, 8.307], [3.666, 0.861, 9.926], [8.379, 9.39, 6.136], [6.51, 4.471, 15.641], [7.14, 9.61, 7.193], [4.124, 10.233, 6.943], [3.674, 7.267, 7.714], [4.401, 1.404, 13.077], [10.28, 2.947, 6.543], [10.494, 7.93, 11.008], [8.028, 9.436, 11.504], [0.728, 9.1, 13.664], [8.082, 2.044, 11.253], [10.441, 4.797, 13.622], [0.056, 8.493, 7.599], [9.87, 8.713, 6.146], [5.093, 9.071, 11.517], [9.848, 9.652, 14.369], [0.648, 9.008, 12.031], [7.126, 10.227, 14.866], [3.801, 5.711, 15.399], [0.155, 2.17, 13.821], [9.252, 5.818, 6.596], [8.962, 2.128, 7.081], [2.368, 3.203, 12.235], [9.736, 3.343, 13.323], [9.746, 4.379, 5.952], [3.961, 7.389, 9.309], [6.796, 8.162, 7.857], [7.65, 5.815, 7.001], [4.055, 0.388, 8.436], [0.745, 3.134, 7.858], [3.918, 10.008, 10.856], [5.328, 6.609, 24.017], [8.662, 1.589, 21.791], [5.49, 0.16, 19.634], [7.367, 8.486, 17.869], [5.328, 2.725, 25.49], [7.003, 8.2, 21.466], [3.578, 4.021, 25.12], [1.874, 0.21, 20.262], [1.828, 2.726, 25.493], [7.08, 9.272, 25.118], [0.078, 0.242, 23.732], [7.078, 2.772, 23.536], [3.505, 8.36, 16.667], [5.331, 7.978, 25.488], [5.328, 10.418, 25.542], [3.706, 1.199, 19.877], [3.576, 2.771, 23.535], [1.892, 5.576, 20.021], [3.578, 9.272, 25.118], [3.202, 9.033, 19.487], [7.076, 4.021, 25.12], [8.641, 5.902, 19.939], [5.771, 9.767, 17.941], [5.114, 3.808, 20.511], [3.578, 0.244, 23.728], [7.073, 1.452, 19.768], [8.826, 6.608, 24.018], [0.082, 8.022, 23.532], [1.935, 9.276, 21.673], [7.41, 9.398, 19.804], [0.079, 9.269, 25.119], [1.944, 1.453, 21.814], [3.58, 5.494, 23.731], [0.168, 9.395, 19.83], [5.352, 1.628, 21.939], [1.828, 6.608, 24.016], [8.936, 9.375, 21.747], [0.043, 1.25, 19.328], [4.479, 4.921, 17.662], [8.829, 7.977, 25.489], [8.828, 10.418, 25.547], [7.004, 2.731, 21.405], [1.369, 5.418, 16.075], [5.985, 6.931, 14.395], [0.079, 2.769, 23.538], [8.886, 0.255, 20.303], [0.137, 8.134, 21.439], [3.572, 2.644, 21.409], [8.908, 7.122, 18.233], [5.33, 1.358, 24.018], [3.58, 8.021, 23.534], [1.828, 5.167, 25.543], [5.328, 5.168, 25.545], [5.375, 5.41, 19.407], [1.828, 1.358, 24.02], [8.83, 2.727, 25.493], [6.795, 6.978, 19.734], [7.649, 4.483, 20.854], [8.825, 5.167, 25.546], [7.077, 5.494, 23.73], [1.928, 6.805, 21.819], [7.082, 8.022, 23.533], [1.828, 7.976, 25.487], [7.081, 0.246, 23.73], [1.829, 10.417, 25.546], [3.646, 8.003, 21.412], [0.077, 4.022, 25.122], [7.173, 4.823, 18.302], [5.367, 6.92, 21.939], [8.677, 6.897, 21.749], [8.83, 1.359, 24.021], [0.076, 5.494, 23.732], [0.071, 6.382, 20.248], [2.747, 4.55, 16.723], [9.635, 4.073, 18.864], [0.044, 0.304, 17.666], [3.732, 6.468, 19.919], [6.034, 7.059, 17.138], [1.604, 7.07, 18.177], [9.184, 5.045, 16.302], [8.32, 8.182, 15.834], [1.962, 0.126, 18.072], [4.737, 3.983, 12.623], [5.527, 6.043, 15.732], [0.716, 7.423, 14.149], [10.294, 7.051, 16.501], [2.073, 4.289, 18.367], [2.361, 8.674, 17.845], [2.81, 3.038, 15.849], [8.527, 4.017, 17.517], [5.432, 0.331, 14.327], [6.029, 2.057, 14.847], [2.282, 4.087, 21.117], [8.325, 3.347, 14.151], [4.3, 0.087, 15.52], [2.168, 1.752, 13.94], [0.026, 1.522, 16.51], [0.658, 9.085, 16.862], [8.844, 10.175, 17.852], [7.904, 2.528, 16.633], [5.238, 9.371, 21.184]]}, "structure_after_r2SCAN": {"cell_angstrom": [10.5, 10.5, 31.0], "elements": "O O O O O O Si O O O O O Si Si O O Si O O Si O O Si Si O O O Si O Si Si O O O O O Si O O O Si O O Si Si Si O Si Si Si Si Si O O Si Si O O O O O Si O O Si O O O O O O O Hf O Hf Hf O Hf Hf Hf O Hf O O O O O O O Hf Hf O Hf Hf O O O O Hf O O O Hf O O O O Hf O O O O O Hf O O O Hf Hf Hf O Hf O O O Hf Hf O O O O O O O O O O Hf Hf O O O Hf O O Mo O Mo O O O O O O O Mo O Dy O Mo O Mo Mo O O O O Dy O O O O O", "tags": "11011101000011110100001111110101011001101010001011111001111110011000000121112121222212212121211121221121211211122111211112222122112212222121112211111111111111111111111111111", "positions_angstrom": [[9.32, 3.087, 11.691], [2.096, 10.094, 14.004], [5.738, 10.232, 6.565], [5.077, 7.468, 11.493], [2.488, 5.779, 12.798], [4.613, 2.042, 10.584], [6.43, 6.566, 7.794], [10.523, 6.586, 11.82], [1.25, 0.537, 7.678], [0.655, 1.933, 5.558], [3.642, 8.702, 7.004], [6.142, 5.999, 9.315], [5.166, 2.506, 12.047], [4.828, 6.428, 10.253], [10.064, 1.316, 9.331], [5.27, 9.498, 13.142], [0.728, 7.141, 8.195], [2.196, 1.565, 9.806], [9.621, 7.134, 5.648], [8.644, 1.46, 8.533], [10.139, 5.967, 7.952], [3.02, 0.403, 5.886], [3.334, 4.536, 12.104], [8.525, 9.162, 14.481], [6.615, 9.458, 10.895], [8.566, 0.508, 11.592], [9.136, 8.572, 10.573], [0.921, 6.111, 13.078], [0.461, 9.756, 5.453], [7.438, 3.114, 15.135], [0.999, 1.764, 8.715], [3.87, 5.195, 10.681], [2.16, 6.698, 7.542], [0.98, 7.572, 9.722], [6.762, 2.287, 12.049], [4.944, 6.432, 7.079], [1.363, 0.512, 6.062], [7.806, 2.295, 9.651], [8.139, 8.697, 12.961], [7.773, 0.113, 8.307], [3.689, 0.865, 9.936], [8.379, 9.39, 6.136], [6.748, 4.486, 15.692], [7.14, 9.61, 7.193], [4.124, 10.233, 6.943], [3.674, 7.267, 7.714], [4.528, 1.464, 13.168], [10.28, 2.947, 6.543], [10.588, 7.971, 10.997], [8.123, 9.448, 11.499], [0.905, 9.135, 13.622], [8.152, 2.057, 11.232], [10.604, 4.807, 13.545], [0.056, 8.493, 7.599], [9.87, 8.713, 6.146], [5.17, 9.096, 11.545], [10.039, 9.717, 14.313], [0.79, 9.037, 11.995], [7.302, 10.196, 14.853], [4.072, 5.747, 15.481], [0.2, 2.199, 13.796], [9.252, 5.818, 6.596], [8.962, 2.128, 7.081], [2.473, 3.213, 12.305], [9.845, 3.389, 13.22], [9.746, 4.379, 5.952], [3.961, 7.389, 9.309], [6.796, 8.162, 7.857], [7.65, 5.815, 7.001], [4.055, 0.388, 8.436], [0.745, 3.134, 7.858], [3.99, 10.021, 10.871], [5.947, 6.424, 24.025], [9.284, 1.35, 21.816], [6.101, 0.051, 19.693], [7.89, 8.473, 17.777], [5.946, 2.54, 25.499], [7.593, 7.997, 21.48], [4.197, 3.836, 25.129], [2.474, 0.094, 20.264], [2.447, 2.541, 25.501], [7.698, 9.087, 25.126], [0.697, 0.057, 23.74], [7.697, 2.586, 23.544], [4.129, 8.27, 16.645], [5.949, 7.792, 25.496], [5.947, 10.232, 25.551], [4.319, 1.082, 19.87], [4.195, 2.585, 23.544], [2.473, 5.464, 20.031], [4.197, 9.087, 25.126], [3.759, 8.903, 19.436], [7.695, 3.836, 25.129], [9.25, 5.733, 19.927], [6.333, 9.743, 17.943], [5.865, 3.723, 20.535], [4.197, 0.058, 23.737], [7.713, 1.289, 19.78], [9.445, 6.422, 24.027], [0.7, 7.837, 23.54], [2.54, 9.142, 21.655], [7.986, 9.198, 19.778], [0.697, 9.084, 25.128], [2.596, 1.334, 21.803], [4.198, 5.309, 23.74], [0.737, 9.344, 19.897], [5.996, 1.448, 21.912], [2.446, 6.422, 24.024], [9.485, 9.179, 21.75], [0.581, 1.191, 19.253], [4.858, 4.87, 17.646], [9.447, 7.791, 25.498], [9.446, 10.233, 25.556], [7.704, 2.574, 21.409], [1.62, 5.277, 16.086], [6.284, 7.042, 14.641], [0.698, 2.584, 23.547], [9.469, 0.064, 20.291], [0.711, 7.999, 21.464], [4.244, 2.501, 21.419], [9.37, 7.068, 18.2], [5.948, 1.173, 24.026], [4.198, 7.836, 23.542], [2.447, 4.982, 25.552], [5.946, 4.982, 25.553], [5.892, 5.306, 19.355], [2.447, 1.172, 24.028], [9.448, 2.542, 25.501], [7.38, 6.651, 19.916], [8.739, 4.101, 20.82], [9.443, 4.982, 25.555], [7.696, 5.308, 23.739], [2.5, 6.648, 21.833], [7.7, 7.837, 23.541], [2.446, 7.791, 25.495], [7.699, 0.06, 23.738], [2.448, 10.232, 25.554], [4.238, 7.858, 21.443], [0.696, 3.836, 25.13], [7.682, 4.656, 18.359], [5.929, 6.767, 21.981], [9.303, 6.702, 21.764], [9.449, 1.174, 24.03], [0.695, 5.309, 23.741], [0.667, 6.339, 20.166], [3.08, 4.498, 16.707], [10.284, 4.186, 18.43], [0.632, 0.262, 17.63], [4.281, 6.375, 19.931], [6.485, 6.925, 17.378], [2.211, 6.964, 18.077], [9.33, 5.294, 16.058], [8.647, 8.2, 15.801], [2.525, 0.03, 18.082], [4.849, 4.009, 12.598], [5.8, 6.065, 15.914], [0.897, 7.458, 14.122], [10.746, 7.038, 16.491], [2.502, 4.175, 18.366], [2.941, 8.579, 17.798], [3.169, 3.001, 15.816], [8.984, 4.132, 17.283], [5.606, 0.366, 14.362], [6.29, 2.059, 14.891], [3.004, 3.974, 21.058], [8.393, 3.515, 13.958], [4.513, 0.117, 15.586], [2.223, 1.778, 14.03], [0.735, 1.396, 16.377], [1.231, 9.015, 16.838], [9.439, 10.093, 17.772], [8.402, 2.608, 16.414], [5.827, 9.186, 21.17]]}, "notes_on_the_results": {"known_limit": "Where our DFT code holds a lanthanide's 4f shell in the core, it uses pslibrary's PAW files with an added f projector. That projector was set by agreement with VASP, so a repeat in VASP isn't wholly independent. "}, "run_times": ["melt and quench of 2 cells with the learned potential PET-MAD, 64 runs (173 atoms): 3,286 to 8,444 s each on 4 vCPUs (AMD EPYC, Intel Xeon).", "r²SCAN relaxation in our DFT code, 126 runs (173 atoms): 131 to 970 s each on 16 vCPUs (AMD EPYC, Intel Xeon).", "HSE06 single point in our DFT code, 4 runs (173 atoms): 811 to 1,374 s each on 16 vCPUs (AMD EPYC, Intel Xeon)."]}